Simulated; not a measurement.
{"formula": "Mo6Ni6C", "space_group": "Fd-3m", "property": "phonon spectrum", "method": {"name": "harmonic phonons by finite displacements in r²SCAN", "program": "The DFT code for the forces and phonopy 4.13 for the interpolation, with our own scripts for the force constants and sums", "known_error": "In our tests on crystals that r²SCAN makes metals without moments, the entropy at 298 K was typically 2% from the measured one and at worst 13% too low (13 crystals), the highest optical frequency at Γ, without any longitudinal shift, typically 4% and at worst 14% (14), and the zone's boundary wasn't tested."}, "notes": ["The force constants are from frozen waves at 3 distinct wavevectors, on a superlattice that is at least 15 Å across.", "The electrons are smeared by 0.15 eV, which weakens any anomaly that comes from the Fermi surface.", "The sums over the modes are given whether or not the crystal survives to each temperature, and leave out anharmonicity, thermal expansion and the electrons' part.", "The k-points can move a metal's low modes far: in our tests a denser mesh raised one by half in one metal, and made a large imaginary one real in another.", "An instability that the Fermi surface causes between the calculated wavevectors could be missed, as could a weak one to a uniform strain.", "The Debye temperature is that of a Debye spectrum with the same mean frequency, and can lie far from the usual one, which rests on the sound waves.", "The dispersion's lines are in the reciprocal axes of the conventional cell, and run from Γ up to the wave that doubles the primitive cell. A point with * is interpolated, which is least sure for the lowest branches, and can make a real mode imaginary."], "structure": {"origin_choice": 2, "cell": {"a": 10.827}, "sites": [["Mo", "48f", 0.4258, 0.125, 0.125], ["Ni", "16c", 0, 0, 0], ["Ni", "32e", 0.2082, 0.2082, 0.2082], ["C", "8b", 0.375, 0.375, 0.375]], "relaxed_in": "r²SCAN", "starting_structure": "a calculated one from the Materials Project"}, "values": {"has_imaginary_modes": false, "highest_frequency_cm-1": 568, "optical_frequencies_at_gamma_cm-1": [105, 105, 105, 114, 114, 114, 147, 147, 147, 151, 151, 151, 154, 154, 158, 158, 160, 160, 160, 165, 165, 166, 166, 166, 167, 167, 167, 172, 172, 172, 177, 177, 177, 180, 180, 180, 190, 194, 194, 194, 206, 223, 244, 244, 244, 245, 245, 250, 250, 250, 256, 256, 256, 271, 271, 271, 271, 271, 271, 271, 302, 302, 302, 303, 303, 334, 350, 350, 350, 563, 563, 563, 568, 568, 568], "frequencies_at_zone_boundary_cm-1": {"L": [88, 88, 91, 91, 109, 127, 127, 131, 131, 134, 136, 136, 137, 138, 141, 141, 150, 150, 154, 154, 157, 161, 162, 166, 166, 168, 169, 169, 172, 175, 175, 176, 177, 177, 181, 182, 187, 190, 190, 201, 201, 203, 203, 204, 211, 216, 216, 234, 243, 243, 249, 256, 256, 258, 260, 260, 261, 263, 263, 265, 283, 286, 286, 294, 294, 301, 306, 306, 341, 349, 351, 351, 563, 565, 565, 565, 565, 565], "X": [91, 91, 100, 100, 120, 120, 122, 122, 124, 124, 126, 126, 130, 130, 142, 142, 143, 143, 149, 149, 156, 156, 164, 164, 166, 166, 171, 171, 177, 177, 179, 179, 185, 185, 188, 188, 189, 189, 190, 190, 207, 207, 216, 216, 216, 216, 226, 226, 229, 229, 243, 243, 249, 249, 255, 255, 272, 272, 272, 272, 283, 283, 292, 292, 294, 294, 304, 304, 344, 344, 351, 351, 563, 563, 564, 564, 568, 568]}, "dispersion_cm-1": {"(ζ, 0, 0)": {"ζ = 0": [0, 0, 0, 105, 105, 105, 114, 114, 114, 147, 147, 147, 151, 151, 151, 154, 154, 158, 158, 160, 160, 160, 165, 165, 166, 166, 166, 167, 167, 167, 172, 172, 172, 177, 177, 177, 180, 180, 180, 190, 194, 194, 194, 206, 223, 244, 244, 244, 245, 245, 250, 250, 250, 256, 256, 256, 271, 271, 271, 271, 271, 271, 271, 302, 302, 302, 303, 303, 334, 350, 350, 350, 563, 563, 563, 568, 568, 568], "ζ = 1/2*": [52, 52, 101, 106, 106, 117, 120, 121, 121, 135, 135, 138, 138, 142, 142, 149, 149, 152, 152, 154, 158, 159, 159, 163, 163, 164, 165, 166, 174, 176, 177, 178, 178, 179, 183, 184, 184, 187, 187, 191, 202, 205, 205, 208, 218, 222, 233, 233, 246, 248, 249, 249, 250, 253, 256, 256, 259, 272, 272, 275, 276, 276, 280, 299, 299, 302, 303, 304, 338, 348, 351, 351, 563, 563, 565, 566, 566, 567], "ζ = 1": [91, 91, 100, 100, 120, 120, 122, 122, 124, 124, 126, 126, 130, 130, 142, 142, 143, 143, 149, 149, 156, 156, 164, 164, 166, 166, 171, 171, 177, 177, 179, 179, 185, 185, 188, 188, 189, 189, 190, 190, 207, 207, 216, 216, 216, 216, 226, 226, 229, 229, 243, 243, 249, 249, 255, 255, 272, 272, 272, 272, 283, 283, 292, 292, 294, 294, 304, 304, 344, 344, 351, 351, 563, 563, 564, 564, 568, 568]}, "(ζ, ζ, 0)": {"ζ = 0": [0, 0, 0, 105, 105, 105, 114, 114, 114, 147, 147, 147, 151, 151, 151, 154, 154, 158, 158, 160, 160, 160, 165, 165, 166, 166, 166, 167, 167, 167, 172, 172, 172, 177, 177, 177, 180, 180, 180, 190, 194, 194, 194, 206, 223, 244, 244, 244, 245, 245, 250, 250, 250, 256, 256, 256, 271, 271, 271, 271, 271, 271, 271, 302, 302, 302, 303, 303, 334, 350, 350, 350, 563, 563, 563, 568, 568, 568], "ζ = 1/2*": [72, 78, 105, 107, 111, 118, 123, 127, 127, 130, 134, 135, 135, 138, 140, 145, 147, 148, 151, 155, 157, 158, 163, 163, 164, 164, 165, 166, 168, 178, 179, 179, 179, 184, 186, 186, 187, 190, 196, 200, 201, 201, 206, 206, 210, 215, 217, 231, 242, 243, 248, 252, 252, 254, 260, 261, 263, 266, 268, 275, 279, 281, 285, 293, 298, 302, 303, 305, 341, 348, 351, 352, 564, 564, 565, 565, 566, 566], "ζ = 1": [91, 91, 100, 100, 120, 120, 122, 122, 124, 124, 126, 126, 130, 130, 142, 142, 143, 143, 149, 149, 156, 156, 164, 164, 166, 166, 171, 171, 177, 177, 179, 179, 185, 185, 188, 188, 189, 189, 190, 190, 207, 207, 216, 216, 216, 216, 226, 226, 229, 229, 243, 243, 249, 249, 255, 255, 272, 272, 272, 272, 283, 283, 292, 292, 294, 294, 304, 304, 344, 344, 351, 351, 563, 563, 564, 564, 568, 568]}, "(ζ, ζ, ζ)": {"ζ = 0": [0, 0, 0, 105, 105, 105, 114, 114, 114, 147, 147, 147, 151, 151, 151, 154, 154, 158, 158, 160, 160, 160, 165, 165, 166, 166, 166, 167, 167, 167, 172, 172, 172, 177, 177, 177, 180, 180, 180, 190, 194, 194, 194, 206, 223, 244, 244, 244, 245, 245, 250, 250, 250, 256, 256, 256, 271, 271, 271, 271, 271, 271, 271, 302, 302, 302, 303, 303, 334, 350, 350, 350, 563, 563, 563, 568, 568, 568], "ζ = 1/4*": [49, 49, 87, 104, 107, 107, 120, 120, 128, 139, 139, 140, 142, 142, 149, 149, 151, 154, 154, 155, 155, 159, 162, 162, 162, 164, 164, 168, 171, 171, 173, 178, 180, 180, 180, 187, 187, 189, 189, 190, 198, 198, 200, 208, 216, 226, 226, 231, 249, 249, 252, 252, 255, 257, 260, 260, 263, 265, 267, 267, 276, 276, 280, 299, 299, 301, 304, 304, 337, 350, 351, 351, 563, 564, 564, 566, 567, 567], "ζ = 1/2": [88, 88, 91, 91, 109, 127, 127, 131, 131, 134, 136, 136, 137, 138, 141, 141, 150, 150, 154, 154, 157, 161, 162, 166, 166, 168, 169, 169, 172, 175, 175, 176, 177, 177, 181, 182, 187, 190, 190, 201, 201, 203, 203, 204, 211, 216, 216, 234, 243, 243, 249, 256, 256, 258, 260, 260, 261, 263, 263, 265, 283, 286, 286, 294, 294, 301, 306, 306, 341, 349, 351, 351, 563, 565, 565, 565, 565, 565]}}, "density_of_states": {"bin_width_cm-1": 40, "percent_of_modes": [0, 1, 7, 21, 23, 11, 16, 9, 5, 0, 0, 0, 0, 0, 8]}, "mean_frequency_cm-1": 230, "mean_frequency_by_element_cm-1": {"Mo": 172, "Ni": 234, "C": 549}, "debye_temperature_of_the_mean_frequency_K": 441, "widest_gap_cm-1": 211, "branch_groups": [{"branches": 68, "range_cm-1": [0, 306], "kinetic_energy_percent": {"Mo": 53, "Ni": 47}}, {"branches": 4, "range_cm-1": [334, 352], "kinetic_energy_percent": {"Ni": 99}}, {"branches": 6, "range_cm-1": [563, 568], "kinetic_energy_percent": {"C": 96}}], "zero_point_energy_meV_per_atom": 42.7, "vibrational_free_energy_meV_per_atom": {"50 K": 43, "100 K": 41, "200 K": 27, "298 K": 5, "600 K": -107, "1000 K": -312}, "vibrational_entropy_J_per_K_mol_atoms": {"50 K": 1.3, "100 K": 6.8, "200 K": 18.1, "298 K": 26.5, "600 K": 42.9, "1000 K": 55.4}, "isochoric_heat_capacity_J_per_K_mol_atoms": {"50 K": 3.9, "100 K": 12.3, "200 K": 19.7, "298 K": 22.2, "600 K": 24.2, "1000 K": 24.7}, "isochoric_specific_heat_at_298_K_J_per_g_K": 0.307, "mean_on_site_force_constant_N_per_m": {"Mo": 186, "Ni": 207, "C": 218}, "rms_displacement_along_one_axis_at_298_K_Å": {"Mo": 0.06, "Ni": 0.061, "C": 0.065}, "rms_displacement_along_one_axis_at_0_K_Å": {"Mo": 0.034, "Ni": 0.037, "C": 0.053}}, "measured": ["Measured: Debye temperature 504 K (calorimetric, T^3 term of low-temperature specific heat)."], "ground_state": {"method": "r²SCAN", "program": "dft", "energy_above_hull_meV_per_atom": 0, "magnetic_order": "none"}, "notes_on_the_results": {"notes": ["The zone's boundary is listed only where a wave doubles the cell. The softest mode there has 60% of its kinetic energy on Mo and 40% on Ni, and moves the atoms mostly across the wavevector."]}, "run_times": {"this_property": ["r²SCAN single point, 24 runs: from 17 s (26 atoms, 8×8×8 k-mesh) to 11 min (52 atoms, 256 k-points) on 16 vCPUs (AMD EPYC), summing to 2.8 h.", "phonopy, phonon spectrum and thermal properties from given force constants (26 atoms): 2 s on 4 vCPUs (Intel Xeon).", "phonopy, phonon density of states from given force constants (26 atoms): 2 s on 4 vCPUs (Intel Xeon).", "phonopy, phonon dispersion from given force constants (26 atoms): 1 s on 4 vCPUs (Intel Xeon).", "Together these used 45 vCPU-hours."]}}